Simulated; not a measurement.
{"property": "hyperfine couplings of a paramagnetic defect, as ESR and ENDOR would see them", "host": "crystalline InGaZnO₄, with Ga and Zn ordered in rows", "formula": "InGaZnO4", "defect": "vanadium (V, which isn't a vacancy) on a site of Ga", "symbol": "V_Ga", "charge": 1, "spin_S": "1/2", "method": "Every coupling is calculated by DFT, and not measured, in the plane-wave PAW program VASP 6.6.1 (a patched build), with the tensors as in Szász, Hornos, Marsman and Gali (Phys. Rev. B 88, 075202). Each is under its method's name: the screened hybrid HSE06; DD-PBE0, an unscreened hybrid with a share of 1/ε∞ = 0.247 of exact exchange (with ε∞ from r²SCAN in our DFT code); the meta-GGA r²SCAN; or the GGA PBEsol. With less exact exchange a trapped carrier tends to spread further. The cell has 168 sites, on r²SCAN's lattice from our DFT code, with the Γ point alone, a cutoff of 405 eV and the PAW files Ga_d_GW, In_d, O, V_pv and Zn_GW. The starting structure and the spin came from an earlier search over sites, shapes and spins, in r²SCAN and HSE06 in our DFT code. HSE06 relaxed it at that spin, aiming at forces under 0.05 eV/Å. Each method was then made self-consistent at that one structure and spin, from HSE06's orbitals. The contact term includes VASP's perturbative term for the core's polarisation at O and V, which VASP finds with a GGA's potential in every method. It leaves out the frozen core's polarisation at Ga, In and Zn. The calculation is scalar-relativistic, with no spin–orbit coupling, and so has no g shift and no orbital term. It has no vibrations either. Nuclear spins, moments and abundances are from EasySpin's table, after Stone (IAEA INDC(NDS)-0658 and 0650). For V and Zn the quadrupole moment is from Stone's later table (INDC(NDS)-0833).", "lab_check": "For transition-metal guests' own nuclei, the method missed its check against 28 measured couplings: HSE06's median error in a coupling's size was 39%, with 8 within 30%. DD-PBE0's was 39%, r²SCAN's 51% and PBEsol's 48%. Even the 16 d³ and d⁵ ions of V to Fe, which have little orbital moment, were all too small in size in HSE06, by 30 to 57%. The 5 d⁷ and d⁸ ions of Co, Ni and Cu, whose orbital term is left out, were all too large, by 15 to 216%. For nuclei other than transition-metal guests' own, the method passed its check against 73 measured couplings of 45 centres: HSE06's median error in a coupling's size was 7%, with 65 within 30%. DD-PBE0's was 7%, r²SCAN's 10% and PBEsol's 19%. HSE06's median error in 16 measured quadrupole couplings' sizes was 8%, and 58 of 71 centres had the point group of their source's model. Signs weren't checked, and many of the measured values were read from abstracts or from others' tables. Another 8 measured centres have no finished calculation.", "known_error": "In tests in HSE06 on a few centres, the largest coupling of the atom with the most spin changed by up to 7% in a cell twice as large (5 centres, in SiC, AlN, Si₃N₄ and HfO₂), by up to 3% with a higher cutoff and finer grids (9 centres), and by under 1% when relaxed further (10). In the first two of those tests, weaker couplings changed by up to 11% and 6%. All of those were at the Γ point. For five more centres in smaller cells of InGaZnO₄, In₂O₃ and ZnO, three of them at a mean-value point, the higher cutoff and finer grids changed none by over 4%. In narrower gaps the spin reaches further, and the errors are larger: for Se⁺ in Si, in PBEsol, 512 sites on a mesh changed the nearest Si's coupling by about 20%, and a weaker one by over a factor of two. Each PAW file was tested on a few small radicals or free ions, against all-electron X2C in PySCF in the same functional, with the coupling's operator by our own code. Each isotope below has VASP's error in a for the worst test with s-like spin, and for the worst with pure p or d spin, whose a comes from polarisation alone, where there was such a test. Those errors are percentages of the all-electron HSE06 value, and a positive one lies on the side away from zero. With p or d spin, much of r²SCAN's and PBEsol's difference from HSE06 in a is this error in the core's treatment, so b and the atoms' spins compare the functionals more fairly. The field gradients weren't tested in that way. Quadrupole couplings of B, Zn, Ga, Ge and In may be somewhat off. Searching 47 defects again, with three times the random moves, found a state that was over 0.1 eV lower at 5 of their 154 stable charges (3%), all in oxides.", "definitions": "Couplings are for H = S·A·I, with the state's whole spin S, and include the sign of the isotope's magnetic moment. The isotropic part a is the contact term. The axial part b is half of the dipolar principal value of largest size, so an axial tensor has a + 2b along its axis and a − b across it. At g = 2, 28.0 MHz splits a line by 1 mT. Vzz is the electric field gradient's principal value of largest size, and η is |Vxx − Vyy|/|Vzz|. In the methods other than HSE06, b and Vzz are from the principal values whose axes lie nearest to HSE06's. An atom's spin is the net spin, in electrons, of all the space that is nearer to it than to any other atom, so a vacancy's is shared among its neighbours. The parts by angular momentum are those within its PAW sphere, which misses much of a diffuse orbital and can take in some of a neighbour's. Places are in Å from the defect's middle. They and the axes are in the Cartesian frame of the primitive cell below. A small v is a vacancy.", "notes": ["In PBEsol the electrons didn't converge, or VASP stopped with an error, so no values are given there.", "Spin lies in the d shell of V. Except in high-spin d⁵ and octahedral d³, the missing orbital term can change its couplings by up to a factor of three, or even their sign."], "structure_in_HSE06": {"in_words": "One V lies on a 5-fold site of Ga, with 5 O at 1.71 to 2.12 Å.", "atoms_as_element_x_y_z_spin": ["V 0.00 0.00 0.00 0.97", "O 1.48 0.86 -0.06 -0.05", "O -0.01 -1.85 -0.17 0.02", "O -1.61 0.93 -0.18 0.02", "O -0.10 -0.05 1.92 0.02", "O 0.03 0.01 -2.12 0.01"]}, "spin_on_all_atoms_by_element": {"HSE06": {"Ga": 0.0, "In": 0.01, "O": 0.02, "V": 0.97, "Zn": 0.0}, "DD-PBE0": {"Ga": 0.0, "In": 0.01, "O": 0.02, "V": 0.97, "Zn": 0.0}, "r²SCAN": {"Ga": 0.0, "In": 0.01, "O": 0.03, "V": 0.96, "Zn": 0.01}}, "isotopes": {"⁵¹V": {"I": "7/2", "γ/2π_MHz/T": 11.213, "Q_barn": -0.052, "natural_abundance_percent": 99.75, "tests_on_radicals": {"with pure d spin": {"all_electron_a_in_HSE06_MHz": -278, "VASP's_error_percent": {"HSE06": 1, "PBEsol": 5}}}}, "¹¹⁵In": {"I": "9/2", "γ/2π_MHz/T": 9.386, "Q_barn": 0.77, "natural_abundance_percent": 95.71, "tests_on_radicals": {"with s-like spin": {"all_electron_a_in_HSE06_MHz": 3007, "VASP's_error_percent": {"HSE06": -3, "r²SCAN": 0, "PBEsol": 1}}, "with pure p spin": {"all_electron_a_in_HSE06_MHz": -489, "VASP's_error_percent": {"HSE06": -3, "r²SCAN": 2, "PBEsol": -2}}, "VASP's_error_in_b_in_HSE06_percent": 0}}, "¹⁷O": {"I": "5/2", "γ/2π_MHz/T": -5.774, "Q_barn": -0.0256, "natural_abundance_percent": 0.038, "tests_on_radicals": {"with s-like spin": {"all_electron_a_in_HSE06_MHz": -275, "VASP's_error_percent": {"HSE06": 3, "r²SCAN": 15, "PBEsol": 6}}, "with pure p spin": {"all_electron_a_in_HSE06_MHz": -58.8, "VASP's_error_percent": {"HSE06": 5, "r²SCAN": 69, "PBEsol": 19}}, "VASP's_error_in_b_in_HSE06_percent": 2}}, "⁶⁷Zn": {"I": "5/2", "γ/2π_MHz/T": 2.669, "Q_barn": 0.122, "natural_abundance_percent": 4.1, "tests_on_radicals": {"with s-like spin": {"all_electron_a_in_HSE06_MHz": 577, "VASP's_error_percent": {"HSE06": -2, "r²SCAN": -1, "PBEsol": 0}}, "VASP's_error_in_b_in_HSE06_percent": 3}}, "⁶⁹Ga": {"I": "3/2", "γ/2π_MHz/T": 10.248, "Q_barn": 0.171, "natural_abundance_percent": 60.108, "tests_on_radicals": {"with s-like spin": {"all_electron_a_in_HSE06_MHz": 1783, "VASP's_error_percent": {"HSE06": -1, "r²SCAN": -3, "PBEsol": 0}}, "with pure p spin": {"all_electron_a_in_HSE06_MHz": -310, "VASP's_error_percent": {"HSE06": 22, "r²SCAN": 31, "PBEsol": 5}}, "VASP's_error_in_b_in_HSE06_percent": -2}}}, "about_the_shells": "No symmetry was imposed on the runs. The approximate point group has those of the crystal's operations that keep the nearby atoms within 0.07 Å (0.2 Å in a flexible network, if its bonds match), and the main spins and their couplings within 15%, in HSE06 or on a mesh if one was run. Spins and tensors are averaged over it, since the supercell and its k-point often have less symmetry than the defect. Where they split like nuclei by more than that, the group found is too low. A shell is the nuclei of one element that lie about as far from the defect's middle and whose principal values match within about 5% of the largest, by symmetry or by chance. Its values are their mean, and its place, neighbours and axis are those of one of them. Only the defect's own atoms, those with the most spin and the most strongly coupled are given, and none that lies nearly as close to the defect's image in the next cell. The values are for one frozen structure, whose spin can be gathered on fewer atoms than ESR finds. A real centre that hops or tunnels between like distortions shows their average, and one on another of the host's sites may differ.", "approximate_point_group": "Cs", "shells": [{"nucleus": "⁵¹V", "count": 1, "role": "the defect's own and the one with the most spin in HSE06", "place_Å": "0.00 0.00 0.00", "neighbours": "5 O at 1.71 to 2.12 Å", "spin_on_each_atom": {"HSE06": 0.97, "DD-PBE0": 0.968, "r²SCAN": 0.962}, "spin_in_its_sphere_in_HSE06": {"s": 0.007, "p": 0.005, "d": 0.958}, "isotropic_a_MHz": {"HSE06": -120, "DD-PBE0": -121}, "core's_part_of_a_in_HSE06_MHz": -243, "axial_b_MHz": {"HSE06": -111, "DD-PBE0": -111, "r²SCAN": -102}, "principal_values_in_HSE06_MHz": [-342, -8.95, -7.86], "axis_of_b_in_HSE06": "0.86 0.50 0.12", "quadrupole_coupling_eQVzz/h_MHz": {"HSE06": -10.1, "DD-PBE0": -10.0, "r²SCAN": -8.69}, "η_in_HSE06": 0.04}, {"nucleus": "¹¹⁵In", "count": 2, "place_Å": "-0.06 -1.95 3.06", "from_the_nearest_atom_with_the_most_spin_Å": 3.63, "neighbours": "6 O at 2.14 to 2.22 Å", "spin_on_each_atom": {"HSE06": 0.003, "DD-PBE0": 0.003, "r²SCAN": 0.004}, "spin_in_its_sphere_in_HSE06": {"s": 0.002, "p": 0.001}, "isotropic_a_MHz": {"HSE06": 40.5, "DD-PBE0": 40.1, "r²SCAN": 71.8}, "axial_b_MHz": {"HSE06": 2.14, "DD-PBE0": 2.15, "r²SCAN": 2.36}, "principal_values_in_HSE06_MHz": [44.8, 38.4, 38.3], "axis_of_b_in_HSE06": "0.05 0.71 -0.70", "quadrupole_coupling_eQVzz/h_MHz": {"HSE06": 149, "DD-PBE0": 149, "r²SCAN": 142}, "η_in_HSE06": 0.9}, {"nucleus": "¹⁷O", "count": 1, "place_Å": "1.48 0.86 -0.06", "from_the_nearest_atom_with_the_most_spin_Å": 1.71, "neighbours": "1 V at 1.71 Å and 2 Zn at 2.05 Å", "spin_on_each_atom": {"HSE06": -0.047, "DD-PBE0": -0.046, "r²SCAN": -0.051}, "spin_in_its_sphere_in_HSE06": {"s": -0.001, "p": -0.049}, "isotropic_a_MHz": {"HSE06": 8.05, "DD-PBE0": 7.93, "r²SCAN": 9.76}, "core's_part_of_a_in_HSE06_MHz": -8.31, "axial_b_MHz": {"HSE06": 1.73, "DD-PBE0": 1.72, "r²SCAN": 1.92}, "principal_values_in_HSE06_MHz": [11.5, 7.35, 5.28], "axis_of_b_in_HSE06": "-0.06 -0.03 1.00", "quadrupole_coupling_eQVzz/h_MHz": {"HSE06": 2.2, "DD-PBE0": 2.21, "r²SCAN": 2.13}, "η_in_HSE06": 0.07}, {"nucleus": "¹⁷O", "count": 2, "place_Å": "-0.01 -1.85 -0.17", "from_the_nearest_atom_with_the_most_spin_Å": 1.86, "neighbours": "1 V at 1.86 Å, 1 Ga at 1.93 Å and 1 Zn at 2.04 Å", "spin_on_each_atom": {"HSE06": 0.02, "DD-PBE0": 0.02, "r²SCAN": 0.021}, "spin_in_its_sphere_in_HSE06": {"p": 0.007}, "isotropic_a_MHz": {"HSE06": 1.46, "DD-PBE0": 1.4, "r²SCAN": -1.14}, "core's_part_of_a_in_HSE06_MHz": 1.66, "axial_b_MHz": {"HSE06": -5.9, "DD-PBE0": -5.9, "r²SCAN": -5.63}, "principal_values_in_HSE06_MHz": [-10.3, 7.93, 6.79], "axis_of_b_in_HSE06": "-0.14 -0.17 0.97", "quadrupole_coupling_eQVzz/h_MHz": {"HSE06": 5.18, "DD-PBE0": 5.18, "r²SCAN": 5.04}, "η_in_HSE06": 0.27}, {"nucleus": "¹⁷O", "count": 1, "place_Å": "-0.10 -0.05 1.92", "from_the_nearest_atom_with_the_most_spin_Å": 1.92, "neighbours": "1 V at 1.92 Å and 3 In at 2.21 to 2.29 Å", "spin_on_each_atom": {"HSE06": 0.019, "DD-PBE0": 0.019, "r²SCAN": 0.022}, "spin_in_its_sphere_in_HSE06": {"p": 0.005}, "isotropic_a_MHz": {"HSE06": 2.58, "DD-PBE0": 2.52, "r²SCAN": -0.91}, "core's_part_of_a_in_HSE06_MHz": 1.15, "axial_b_MHz": {"HSE06": -4.45, "DD-PBE0": -4.44, "r²SCAN": -4.14}, "principal_values_in_HSE06_MHz": [7.42, 6.64, -6.32], "axis_of_b_in_HSE06": "-0.50 0.87 0.00", "quadrupole_coupling_eQVzz/h_MHz": {"HSE06": -1.15, "DD-PBE0": -1.14, "r²SCAN": -0.94}, "η_in_HSE06": 0.67}, {"nucleus": "⁶⁷Zn", "count": 2, "place_Å": "-0.08 -1.94 -2.61", "from_the_nearest_atom_with_the_most_spin_Å": 3.25, "neighbours": "4 O at 1.96 to 2.02 Å", "spin_on_each_atom": {"HSE06": 0.002, "DD-PBE0": 0.002, "r²SCAN": 0.003}, "spin_in_its_sphere_in_HSE06": {"s": 0.001, "p": 0.001}, "isotropic_a_MHz": {"HSE06": 5.64, "DD-PBE0": 5.66, "r²SCAN": 8.34}, "axial_b_MHz": {"HSE06": 0.25, "DD-PBE0": 0.25, "r²SCAN": 0.25}, "principal_values_in_HSE06_MHz": [6.14, 5.42, 5.35], "axis_of_b_in_HSE06": "0.03 0.65 0.76", "quadrupole_coupling_eQVzz/h_MHz": {"HSE06": -6.14, "DD-PBE0": -6.16, "r²SCAN": -6.14}, "η_in_HSE06": 0.64}, {"nucleus": "¹⁷O", "count": 1, "place_Å": "0.03 0.01 -2.12", "from_the_nearest_atom_with_the_most_spin_Å": 2.12, "neighbours": "1 Ga at 1.87 Å, 2 Zn at 2.02 Å and 1 V at 2.12 Å", "spin_on_each_atom": {"HSE06": 0.005, "DD-PBE0": 0.005, "r²SCAN": 0.008}, "spin_in_its_sphere_in_HSE06": {"p": -0.003}, "isotropic_a_MHz": {"HSE06": 2.54, "DD-PBE0": 2.52, "r²SCAN": 0.13}, "core's_part_of_a_in_HSE06_MHz": -0.46, "axial_b_MHz": {"HSE06": -1.06, "DD-PBE0": -1.05, "r²SCAN": -0.87}, "principal_values_in_HSE06_MHz": [4.07, 3.13, 0.42], "axis_of_b_in_HSE06": "-0.50 0.87 0.00", "quadrupole_coupling_eQVzz/h_MHz": {"HSE06": -2.53, "DD-PBE0": -2.54, "r²SCAN": -2.49}, "η_in_HSE06": 0.07}, {"nucleus": "⁶⁹Ga", "count": 1, "place_Å": "1.57 0.91 -2.67", "from_the_nearest_atom_with_the_most_spin_Å": 3.23, "neighbours": "4 O at 1.85 to 1.87 Å", "spin_on_each_atom": {"HSE06": 0.0, "DD-PBE0": 0.0, "r²SCAN": 0.0}, "isotropic_a_MHz": {"HSE06": 1.78, "DD-PBE0": 1.71, "r²SCAN": 2.73}, "axial_b_MHz": {"HSE06": 0.48, "DD-PBE0": 0.48, "r²SCAN": 0.47}, "principal_values_in_HSE06_MHz": [2.73, 1.35, 1.24], "axis_of_b_in_HSE06": "-0.50 -0.29 0.82", "quadrupole_coupling_eQVzz/h_MHz": {"HSE06": 6.65, "DD-PBE0": 6.67, "r²SCAN": 6.64}, "η_in_HSE06": 0.41}], "agreement_between_methods": {"about": "Each is against HSE06. The overlap is 1 − Σ|s − s′|/Σ(|s| + |s′|) over all atoms, and is 1 where their spins are the same. The counts and the mean are over the shells above that have a principal value of 5 MHz or more in HSE06, and the mean is of the changes' sizes, in the principal value whose axis lies nearest to that of HSE06's largest. DD-PBE0 has nearly HSE06's share of exact exchange in this host, so their agreement is little test.", "DD-PBE0": {"overlap_of_the_atoms'_spins": 1.0, "shells_with_the_same_sign_of_a": "6 of 6", "same_strongest_shell": true, "mean_change_in_the_largest_principal_value_percent": 1}, "r²SCAN": {"overlap_of_the_atoms'_spins": 0.99, "shells_with_the_same_sign_of_a": "4 of 6", "same_strongest_shell": true, "mean_change_in_the_largest_principal_value_percent": 34}}, "host_crystal": {"space_group": "P2/m", "primitive_cell_Å": ["6.6346 0.0248 0.0275", "-1.6479 2.8543 0.0000", "1.6985 0.9806 8.6074"], "supercell_matrix": [[-2, -3, 1], [0, 3, -1], [-1, -3, -1]], "nearest_image_Å": 13.2}, "run_times": ["a rough start in PBEsol or PBEsol+U, an HSE06 relaxation, and the couplings in HSE06 and then in the three other methods, in VASP (168 atoms): 12,931 s on 32 vCPUs (Intel Xeon)."]}